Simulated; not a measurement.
{"series": "Ions by the loss of Me from SbHₙMe, in the gas", "what_changes": "the number of H ligands, n", "about": "These values are gathered from the members' own records, and the series may have further members that aren't given here. A pair of members is compared in the methods that have both. The methods disagree on it if two put it in opposite orders, each by more than any stated margin, and it's otherwise too close to tell if one is within that margin. Signs are counted likewise. A percentage is null where the mean size is within the margin. Agreement between methods doesn't show that they're right.", "quantities": [{"quantity": "the threshold at 0 K of dissociative attachment, with the electron on what is lost, in eV", "methods_and_checks": ["A threshold is the least energy that an electron has to bring for the parts at rest, with no barrier or resonance calculated, and a negative one means that the step gives out energy. Single points in PySCF, in a triple-zeta basis with diffuse functions (quadruple zeta for CCSD(T)), on ωB97X-D3(BJ) structures, with a shared spin–orbit shift and, unless the value is vertical, zero-point energy. A member may never have been made. Each ion has the lowest form that any start reached. Other isomers weren't searched for, and may lie lower. Thresholds of attachment aren't checked against measurements."], "members": [{"member": "e⁻ + SbMe → Sb + CH3⁻", "ωB97M-V": 2.07, "PBE0-D3(BJ)": 2.19, "r²SCAN-D4": 2.12, "B2GP-PLYP-D3(BJ)": 2.07, "CCSD(T)": 1.92}, {"member": "e⁻ + SbHMe → SbH + CH3⁻", "ωB97M-V": 2.18, "PBE0-D3(BJ)": 2.28, "r²SCAN-D4": 2.18, "B2GP-PLYP-D3(BJ)": 2.2, "CCSD(T)": 2.09}, {"member": "e⁻ + SbH2Me → SbH2 + CH3⁻", "ωB97M-V": 2.33, "PBE0-D3(BJ)": 2.43, "r²SCAN-D4": 2.31, "B2GP-PLYP-D3(BJ)": 2.37, "CCSD(T)": 2.3}], "agreement": {"margin": 0.05, "all methods": {"on_each_member's_sign": {"agree": 3, "disagree": 0}, "on_each_pair's_order": {"agree": 3, "disagree": 0}}, "PBE0-D3(BJ) against ωB97M-V": {"on_each_member's_sign": {"agree": 3, "disagree": 0}, "on_each_pair's_order": {"agree": 3, "disagree": 0}, "mean_difference": 0.107, "mean_absolute_difference_as_percent_of_the_mean_size": 4.9, "mean_absolute_difference_in_changes_between_members_as_percent_of_their_mean_size": 7.7}, "r²SCAN-D4 against ωB97M-V": {"on_each_member's_sign": {"agree": 3, "disagree": 0}, "on_each_pair's_order": {"agree": 3, "disagree": 0}, "mean_difference": 0.01, "mean_absolute_difference_as_percent_of_the_mean_size": 1.1, "mean_absolute_difference_in_changes_between_members_as_percent_of_their_mean_size": 26.9}, "B2GP-PLYP-D3(BJ) against ωB97M-V": {"on_each_member's_sign": {"agree": 3, "disagree": 0}, "on_each_pair's_order": {"agree": 3, "disagree": 0}, "mean_difference": 0.02, "mean_absolute_difference_as_percent_of_the_mean_size": 0.9, "mean_absolute_difference_in_changes_between_members_as_percent_of_their_mean_size": 15.4}, "CCSD(T) against ωB97M-V": {"on_each_member's_sign": {"agree": 3, "disagree": 0}, "on_each_pair's_order": {"agree": 3, "disagree": 0}, "mean_difference": -0.09, "mean_absolute_difference_as_percent_of_the_mean_size": 4.1, "mean_absolute_difference_in_changes_between_members_as_percent_of_their_mean_size": 46.2}}}, {"quantity": "the threshold at 0 K of dissociative ionisation, in eV", "methods_and_checks": ["A threshold is the least energy that an electron has to bring for the parts at rest, with no barrier or resonance calculated, and a negative one means that the step gives out energy. Single points in PySCF, in a triple-zeta basis with diffuse functions (quadruple zeta for CCSD(T)), on ωB97X-D3(BJ) structures, with a shared spin–orbit shift and, unless the value is vertical, zero-point energy. A member may never have been made. Each ion has the lowest form that any start reached. Other isomers weren't searched for, and may lie lower. The check that follows covers only the members that are marked as within it. On 16 measured thresholds of dissociative ionisation (of halomethanes, three hydrides and three carbonyls), ωB97M-V is off by a mean of 0.25 eV (2.1%), which passes the limit of 3% that was set beforehand, as do its trends."], "members": [{"member": "e⁻ + SbMe → Sb⁺ + CH3 + 2 e⁻", "note": "One determinant may give only part of the spin–orbit lowering of the free Sb⁺, so thresholds that produce it may be too high.", "ωB97M-V": 10.7, "PBE0-D3(BJ)": 10.85, "r²SCAN-D4": 10.86, "B2GP-PLYP-D3(BJ)": 10.63, "CCSD(T)": 10.68}, {"member": "e⁻ + SbHMe → SbH⁺ + CH3 + 2 e⁻", "ωB97M-V": 10.81, "PBE0-D3(BJ)": 10.92, "r²SCAN-D4": 10.89, "B2GP-PLYP-D3(BJ)": 10.73, "CCSD(T)": 10.77}, {"member": "e⁻ + SbH2Me → SbH2⁺ + CH3 + 2 e⁻", "ωB97M-V": 11.02, "PBE0-D3(BJ)": 11.09, "r²SCAN-D4": 11.05, "B2GP-PLYP-D3(BJ)": 10.94, "CCSD(T)": 10.95}], "agreement": {"margin": 0.05, "all methods": {"on_each_member's_sign": {"agree": 3, "disagree": 0}, "on_each_pair's_order": {"agree": 2, "disagree": 0, "too_close_to_tell": 1}}, "PBE0-D3(BJ) against ωB97M-V": {"on_each_member's_sign": {"agree": 3, "disagree": 0}, "on_each_pair's_order": {"agree": 3, "disagree": 0}, "mean_difference": 0.11, "mean_absolute_difference_as_percent_of_the_mean_size": 1.0, "mean_absolute_difference_in_changes_between_members_as_percent_of_their_mean_size": 25.0}, "r²SCAN-D4 against ωB97M-V": {"on_each_member's_sign": {"agree": 3, "disagree": 0}, "on_each_pair's_order": {"agree": 2, "disagree": 0, "too_close_to_tell": 1}, "mean_difference": 0.09, "mean_absolute_difference_as_percent_of_the_mean_size": 0.8, "mean_absolute_difference_in_changes_between_members_as_percent_of_their_mean_size": 40.6}, "B2GP-PLYP-D3(BJ) against ωB97M-V": {"on_each_member's_sign": {"agree": 3, "disagree": 0}, "on_each_pair's_order": {"agree": 3, "disagree": 0}, "mean_difference": -0.0767, "mean_absolute_difference_as_percent_of_the_mean_size": 0.7, "mean_absolute_difference_in_changes_between_members_as_percent_of_their_mean_size": 3.1}, "CCSD(T) against ωB97M-V": {"on_each_member's_sign": {"agree": 3, "disagree": 0}, "on_each_pair's_order": {"agree": 3, "disagree": 0}, "mean_difference": -0.0433, "mean_absolute_difference_as_percent_of_the_mean_size": 0.4, "mean_absolute_difference_in_changes_between_members_as_percent_of_their_mean_size": 15.6}}}, {"quantity": "the threshold at 0 K of dissociative attachment, with the electron on what remains, in eV", "methods_and_checks": ["A threshold is the least energy that an electron has to bring for the parts at rest, with no barrier or resonance calculated, and a negative one means that the step gives out energy. Single points in PySCF, in a triple-zeta basis with diffuse functions (quadruple zeta for CCSD(T)), on ωB97X-D3(BJ) structures, with a shared spin–orbit shift and, unless the value is vertical, zero-point energy. A member may never have been made. Each ion has the lowest form that any start reached. Other isomers weren't searched for, and may lie lower. Thresholds of attachment aren't checked against measurements."], "members": [{"member": "e⁻ + SbMe → Sb⁻ + CH3", "ωB97M-V": 1.05, "PBE0-D3(BJ)": 1.06, "r²SCAN-D4": 0.91, "B2GP-PLYP-D3(BJ)": 1.06, "CCSD(T)": 0.99}, {"member": "e⁻ + SbHMe → SbH⁻ + CH3", "ωB97M-V": 0.97, "PBE0-D3(BJ)": 0.97, "r²SCAN-D4": 0.82, "B2GP-PLYP-D3(BJ)": 0.98, "CCSD(T)": 0.92}, {"member": "e⁻ + SbH2Me → SbH2⁻ + CH3", "ωB97M-V": 1.07, "PBE0-D3(BJ)": 1.06, "r²SCAN-D4": 0.9, "B2GP-PLYP-D3(BJ)": 1.08, "CCSD(T)": 1.02}], "agreement": {"margin": 0.05, "all methods": {"on_each_member's_sign": {"agree": 3, "disagree": 0}, "on_each_pair's_order": {"agree": 2, "disagree": 0, "too_close_to_tell": 1}}, "PBE0-D3(BJ) against ωB97M-V": {"on_each_member's_sign": {"agree": 3, "disagree": 0}, "on_each_pair's_order": {"agree": 2, "disagree": 0, "too_close_to_tell": 1}, "mean_difference": 0.0, "mean_absolute_difference_as_percent_of_the_mean_size": 0.6, "mean_absolute_difference_in_changes_between_members_as_percent_of_their_mean_size": 20.0}, "r²SCAN-D4 against ωB97M-V": {"on_each_member's_sign": {"agree": 3, "disagree": 0}, "on_each_pair's_order": {"agree": 2, "disagree": 0, "too_close_to_tell": 1}, "mean_difference": -0.153, "mean_absolute_difference_as_percent_of_the_mean_size": 14.9, "mean_absolute_difference_in_changes_between_members_as_percent_of_their_mean_size": 30.0}, "B2GP-PLYP-D3(BJ) against ωB97M-V": {"on_each_member's_sign": {"agree": 3, "disagree": 0}, "on_each_pair's_order": {"agree": 2, "disagree": 0, "too_close_to_tell": 1}, "mean_difference": 0.01, "mean_absolute_difference_as_percent_of_the_mean_size": 1.0, "mean_absolute_difference_in_changes_between_members_as_percent_of_their_mean_size": 0.0}, "CCSD(T) against ωB97M-V": {"on_each_member's_sign": {"agree": 3, "disagree": 0}, "on_each_pair's_order": {"agree": 2, "disagree": 0, "too_close_to_tell": 1}, "mean_difference": -0.0533, "mean_absolute_difference_as_percent_of_the_mean_size": 5.2, "mean_absolute_difference_in_changes_between_members_as_percent_of_their_mean_size": 10.0}}}]}